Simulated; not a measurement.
{"material": "Ni(111) on BaO-ended BaTiO₃(001) (cubic perovskite structure)", "family": "metal films on oxides and halides", "design": {"metal": "Ni(111)", "substrate": "BaTiO3(001):BaO"}, "interface": "Ni(111) on BaO-ended BaTiO₃(001) (cubic perovskite structure)", "metal_structure": "fcc", "model": "A clean film on a clean face, at 0 K. It is strained to a common cell with at least six of its atoms to a layer, and never to a smaller one or a multiple of that, even where the two lattices match, so it usually meets the face at many different sites. The work of adhesion is the work to part them, or twice the metal's surface energy if that is less. The contact angle follows from it by the Young–Dupré equation.", "method": "r²SCAN+rVV10 with PAW at 450 eV, in the DFT code. The learned potential PET-MAD searched for the face's reconstruction and the film's placing, and DFT relaxed the lowest that it found, with the ceramic's lower half held and the film's outer layers rigid. There is no dipole correction. Each material's crystal and surface energy, and an insulator's band edges, were calculated once beforehand, and aren't among this design's timed runs.", "check_against_measurements": {"summary": "The work of adhesion was compared with published wetting, mostly read at second hand (Harding 1970, Ogino 1973, Li 1992, Gladkikh 2015, and others). Nearly all is of liquid drops, whose works were divided by 0.78, the median ratio of the liquids' measured tensions to the calculated surface energies. On 46 pairs, changes were 0.73 J/m² off, against 0.84 for predicting none, but changes of substrate alone were no better than predicting none, and Fe, Co and Ni on silica came out about 1 J/m² too low. So the least change is supported only for a change of metal. A single contact angle, fitted to all pairs, does better, at 0.60. Pairs that reacted in the laboratory were left out, though some are allowed here, such as Ti on MgO. The angle was not scored, and the height and the barrier are unchecked. Three pairs that were found later, on Y₂O₃ and BaTiO₃, were missed by 0.4 to 0.6 J/m², and leave those figures nearly as they are. Only 16 of the listed crystals were compared, so the rest are unchecked, as are films of Sb, Bi and compounds.", "properties": {"work of adhesion": {"bar": "missed, with an error in a change of 0.73 J/m² where at most 0.45 was allowed, and 73% of signs right where 80% were needed", "least_change_taken_as_resolved": "0.8 J/m²"}}, "failed": {"a work of adhesion's change between two substrates": "an error in a change of 0.68 J/m², against a bar of 0.45 and 0.60 for predicting no change"}}, "warnings": ["The pair was screened for reactions by a potential with no spin, which can miss this metal's.", "There is no Hubbard U, and no spin unless the metal is a magnet, so electrons that pass to the oxide's cations are poorly described."], "caution": "Some of these results are doubtful; see the notes after them.", "work_of_adhesion_J_per_m2": 0.77, "work_to_part_J_per_m2": 0.77, "work_to_part_before_sides_relax_J_per_m2": 1.2, "work_to_part_by_PET_MAD_J_per_m2": 0.63, "given_back_as_sides_relax_J_per_m2": {"film": 0.15, "ceramic": 0.28}, "contact_angle_degrees": 133, "metal_surface_energy_J_per_m2": 2.47, "ceramic_surface_energy_mean_of_both_faces_J_per_m2": 1.28, "first_layer_above_highest_ceramic_atom_angstrom": 2.35, "first_layer_to_nearest_ceramic_atom": {"Ni–Ba": {"least_angstrom": 3.22, "mean_angstrom": 3.54, "film_atoms": 15, "film_atoms_near_the_least": 10, "near_means_within_angstrom": 0.35}, "Ni–O": {"least_angstrom": 1.79, "mean_angstrom": 3.37, "film_atoms": 15, "film_atoms_near_the_least": 1, "near_means_within_angstrom": 0.35}, "Ni–Ti": {"least_angstrom": 4.76, "mean_angstrom": 5.33, "film_atoms": 15, "film_atoms_near_the_least": 1, "near_means_within_angstrom": 0.35}}, "in_the_top_angstrom_of_a_cell_of_the_bare_face": "1 O and 1 Ba", "area_angstrom2": 79.3, "film_principal_strains": [0.0276, -0.0112], "angle_as_laid_between_film_shortest_in_plane_bond_and_face_shortest_repeat_degrees": 12.5, "k_mesh": [3, 3, 1], "electron_barrier_with_HSE06_edges_eV": 1.59, "ceramic_HSE06_gap_on_its_mesh_eV": 3.25, "barrier_range_over_the_middle_atoms_eV": 1.23, "barrier_definition": "The bulk's HSE06 conduction edge, lined up on the electrostatic potential at the slab's middle atoms, less the slab's r²SCAN+rVV10 Fermi level. The range is the span of those atoms' line-ups. That span is between single sites of a thin, relaxed slab, and isn't the mean's error. In 173 test designs the innermost atoms alone moved the mean by at most about 0.25 eV.", "bulk_HSE06_and_r2SCAN_edges_seconds_on_16_CPUs": 14, "structure_relaxed_by_PET_MAD": {"cell_angstrom": [[3.982, 7.965, 0.0], [-7.965, 3.982, 0.0], [0.0, 0.0, 30.084]], "elements": ["Ba", "Ba", "Ba", "Ba", "Ba", "O", "O", "O", "O", "O", "Ti", "Ti", "Ti", "Ti", "Ti", "O", "O", "O", "O", "O", "O", "O", "O", "O", "O", "Ba", "Ba", "Ba", "Ba", "Ba", "O", "O", "O", "O", "O", "Ti", "Ti", "Ti", "Ti", "Ti", "O", "O", "O", "O", "O", "O", "O", "O", "O", "O", "Ba", "Ba", "Ba", "Ba", "Ba", "O", "O", "O", "O", "O", "Ti", "Ti", "Ti", "Ti", "Ti", "O", "O", "O", "O", "O", "O", "O", "O", "O", "O", "Ni", "Ni", "Ni", "Ni", "Ni", "Ni", "Ni", "Ni", "Ni", "Ni", "Ni", "Ni", "Ni", "Ni", "Ni", "Ni", "Ni", "Ni", "Ni", "Ni", "Ni", "Ni", "Ni", "Ni", "Ni", "Ni", "Ni", "Ni", "Ni", "Ni", "Ni", "Ni", "Ni", "Ni", "Ni", "Ni", "Ni", "Ni", "Ni", "Ni", "Ni", "Ni", "Ni", "Ni", "Ni", "Ni", "Ni", "Ni", "Ni", "Ni", "Ni", "Ni", "Ni", "Ni", "Ni", "Ni", "Ni", "Ni", "Ni", "Ni"], "positions_angstrom": [[-4.011, 3.998, 15.61], [-4.002, 7.948, 15.582], [-3.964, 11.957, 15.58], [0.022, 3.944, 15.611], [-0.017, 7.954, 15.591], [-1.997, 2.002, 15.457], [-1.969, 5.976, 15.456], [-1.978, 9.957, 15.448], [-5.947, 5.978, 16.248], [1.991, 5.992, 15.452], [-2.039, 1.975, 13.652], [-1.984, 5.933, 13.652], [-2.016, 9.911, 13.641], [-5.981, 5.961, 13.36], [1.976, 5.973, 13.649], [-3.96, 2.001, 13.538], [-4.028, 5.988, 13.634], [-3.97, 9.966, 13.541], [0.082, 2.004, 13.641], [0.005, 5.976, 13.54], [-1.986, 3.998, 13.54], [-1.985, 7.986, 13.543], [-5.96, 4.063, 13.632], [2.004, 3.941, 13.633], [2.002, 7.973, 13.544], [-3.948, 3.938, 11.517], [-3.943, 7.995, 11.518], [-0.044, -0.038, 11.518], [-0.036, 4.018, 11.519], [-0.002, 7.959, 11.519], [-1.962, 1.995, 11.45], [-2.014, 5.975, 11.45], [-1.989, 9.984, 11.452], [-5.973, 5.975, 11.532], [1.994, 5.951, 11.45], [-1.991, 1.991, 9.522], [-1.991, 5.974, 9.522], [-1.991, 9.956, 9.522], [-5.974, 5.974, 9.522], [1.991, 5.974, 9.522], [-3.982, 1.991, 9.522], [-3.982, 5.974, 9.522], [-3.982, 9.956, 9.522], [-0.0, 1.991, 9.522], [-0.0, 5.974, 9.522], [-1.991, 3.982, 9.522], [-1.991, 7.965, 9.522], [-5.974, 3.982, 9.522], [1.991, 3.982, 9.522], [1.991, 7.965, 9.522], [-3.973, 3.991, 7.445], [-3.973, 7.974, 7.445], [-7.955, 3.991, 7.445], [0.009, 3.991, 7.445], [0.009, 7.974, 7.445], [-2.004, 1.978, 7.501], [-2.004, 5.961, 7.501], [-2.004, 9.943, 7.501], [-5.986, 5.961, 7.501], [1.979, 5.961, 7.501], [-1.915, 2.065, 5.63], [-1.915, 6.048, 5.63], [-1.915, 10.03, 5.63], [-5.898, 6.048, 5.63], [2.067, 6.048, 5.63], [-0.102, 9.892, 5.5], [-4.084, 5.91, 5.5], [-4.084, 9.892, 5.5], [-0.102, 1.928, 5.5], [-0.102, 5.91, 5.5], [-2.054, 3.88, 5.5], [-2.054, 7.863, 5.5], [-6.037, 3.88, 5.5], [1.928, 3.88, 5.5], [1.928, 7.863, 5.5], [-2.978, 9.206, 18.65], [-3.507, 6.803, 18.665], [-0.073, 12.398, 18.704], [-0.591, 9.989, 18.653], [-4.848, 10.766, 18.663], [-5.384, 8.379, 18.657], [-5.922, 5.996, 18.05], [-2.447, 11.594, 18.66], [-6.692, 12.376, 18.672], [-7.239, 9.988, 18.649], [-7.75, 7.589, 18.701], [-4.323, 13.176, 18.666], [-1.133, 7.602, 18.679], [-9.616, 9.192, 18.626], [-6.179, 14.772, 18.626], [-1.997, 10.21, 20.619], [-2.539, 7.814, 20.625], [-3.054, 5.428, 20.629], [0.393, 11.001, 20.617], [-3.859, 11.791, 20.619], [-4.39, 9.39, 20.616], [-4.944, 6.986, 20.571], [-1.48, 12.608, 20.6], [-5.707, 13.394, 20.622], [-6.246, 10.999, 20.623], [-6.774, 8.611, 20.632], [-3.294, 14.173, 20.591], [-8.105, 12.596, 20.624], [-8.633, 10.198, 20.615], [-9.168, 7.81, 20.611], [-1.01, 11.22, 22.582], [-1.541, 8.831, 22.582], [-2.072, 6.441, 22.582], [-2.603, 4.052, 22.582], [-2.868, 12.813, 22.582], [-3.4, 10.424, 22.582], [-3.93, 8.034, 22.582], [-4.462, 5.645, 22.582], [-4.727, 14.406, 22.582], [-5.258, 12.017, 22.582], [-5.789, 9.627, 22.582], [-6.32, 7.238, 22.582], [-7.116, 13.61, 22.582], [-7.647, 11.22, 22.582], [-8.178, 8.831, 22.582], [-2.957, 9.096, 24.584], [-3.488, 6.707, 24.584], [-0.037, 12.282, 24.584], [-0.568, 9.893, 24.584], [-4.816, 10.689, 24.584], [-5.346, 8.3, 24.584], [-5.877, 5.91, 24.584], [-2.426, 11.486, 24.584], [-6.674, 12.282, 24.584], [-7.205, 9.893, 24.584], [-7.736, 7.503, 24.584], [-4.284, 13.079, 24.584], [-1.099, 7.503, 24.584], [-9.594, 9.096, 24.584], [-6.143, 14.672, 24.584]]}, "structure_relaxed_by_DFT": {"cell_angstrom": [[3.982, 7.965, 0.0], [-7.965, 3.982, 0.0], [0.0, 0.0, 30.084]], "elements": ["Ba", "Ba", "Ba", "Ba", "Ba", "O", "O", "O", "O", "O", "Ti", "Ti", "Ti", "Ti", "Ti", "O", "O", "O", "O", "O", "O", "O", "O", "O", "O", "Ba", "Ba", "Ba", "Ba", "Ba", "O", "O", "O", "O", "O", "Ti", "Ti", "Ti", "Ti", "Ti", "O", "O", "O", "O", "O", "O", "O", "O", "O", "O", "Ba", "Ba", "Ba", "Ba", "Ba", "O", "O", "O", "O", "O", "Ti", "Ti", "Ti", "Ti", "Ti", "O", "O", "O", "O", "O", "O", "O", "O", "O", "O", "Ni", "Ni", "Ni", "Ni", "Ni", "Ni", "Ni", "Ni", "Ni", "Ni", "Ni", "Ni", "Ni", "Ni", "Ni", "Ni", "Ni", "Ni", "Ni", "Ni", "Ni", "Ni", "Ni", "Ni", "Ni", "Ni", "Ni", "Ni", "Ni", "Ni", "Ni", "Ni", "Ni", "Ni", "Ni", "Ni", "Ni", "Ni", "Ni", "Ni", "Ni", "Ni", "Ni", "Ni", "Ni", "Ni", "Ni", "Ni", "Ni", "Ni", "Ni", "Ni", "Ni", "Ni", "Ni", "Ni", "Ni", "Ni", "Ni", "Ni"], "positions_angstrom": [[-3.995, 3.996, 15.521], [-3.991, 7.954, 15.514], [-3.976, 11.957, 15.517], [0.013, 3.966, 15.519], [-0.004, 7.963, 15.512], [-2.001, 1.997, 15.427], [-1.98, 5.964, 15.425], [-1.988, 9.949, 15.423], [-5.96, 5.968, 16.303], [1.984, 5.977, 15.422], [-2.021, 2.003, 13.599], [-1.965, 5.962, 13.598], [-2.002, 9.932, 13.598], [-5.974, 5.973, 13.333], [1.998, 5.999, 13.598], [-3.971, 1.993, 13.516], [-4.044, 5.973, 13.611], [-3.982, 9.956, 13.519], [0.065, 1.987, 13.614], [-0.011, 5.969, 13.515], [-1.99, 3.98, 13.513], [-1.993, 7.973, 13.521], [-5.972, 4.044, 13.611], [1.991, 3.917, 13.611], [1.993, 7.953, 13.521], [-3.95, 3.944, 11.492], [-3.945, 7.996, 11.493], [-0.039, -0.032, 11.493], [-0.032, 4.019, 11.492], [-0.0, 7.965, 11.494], [-1.964, 1.99, 11.463], [-2.019, 5.973, 11.463], [-1.992, 9.982, 11.463], [-5.974, 5.973, 11.518], [1.991, 5.946, 11.463], [-1.991, 1.991, 9.522], [-1.991, 5.974, 9.522], [-1.991, 9.956, 9.522], [-5.974, 5.974, 9.522], [1.991, 5.974, 9.522], [-3.982, 1.991, 9.522], [-3.982, 5.974, 9.522], [-3.982, 9.956, 9.522], [0.0, 1.991, 9.522], [0.0, 5.974, 9.522], [-1.991, 3.982, 9.522], [-1.991, 7.965, 9.522], [-5.974, 3.982, 9.522], [1.991, 3.982, 9.522], [1.991, 7.965, 9.522], [-3.973, 3.991, 7.445], [-3.973, 7.974, 7.445], [-7.955, 3.991, 7.445], [0.009, 3.991, 7.445], [0.009, 7.974, 7.445], [-2.004, 1.978, 7.501], [-2.004, 5.961, 7.501], [-2.004, 9.943, 7.501], [-5.986, 5.961, 7.501], [1.979, 5.961, 7.501], [-1.915, 2.065, 5.63], [-1.915, 6.048, 5.63], [-1.915, 10.03, 5.63], [-5.898, 6.048, 5.63], [2.067, 6.048, 5.63], [-0.102, 9.892, 5.5], [-4.084, 5.91, 5.5], [-4.084, 9.892, 5.5], [-0.102, 1.928, 5.5], [-0.102, 5.91, 5.5], [-2.054, 3.88, 5.5], [-2.054, 7.863, 5.5], [-6.037, 3.88, 5.5], [1.928, 3.88, 5.5], [1.928, 7.863, 5.5], [-2.982, 9.195, 18.683], [-3.513, 6.792, 18.69], [-0.086, 12.38, 18.716], [-0.609, 9.971, 18.687], [-4.869, 10.746, 18.689], [-5.39, 8.369, 18.685], [-5.923, 5.985, 18.096], [-2.46, 11.579, 18.69], [-6.705, 12.362, 18.703], [-7.238, 9.976, 18.678], [-7.761, 7.575, 18.713], [-4.336, 13.158, 18.694], [-1.144, 7.583, 18.704], [-9.619, 9.179, 18.646], [-6.193, 14.753, 18.65], [-2.013, 10.214, 20.659], [-2.55, 7.813, 20.654], [-3.073, 5.43, 20.658], [0.38, 11.01, 20.642], [-3.866, 11.804, 20.647], [-4.401, 9.399, 20.645], [-4.95, 6.996, 20.608], [-1.489, 12.612, 20.631], [-5.719, 13.394, 20.656], [-6.259, 11.001, 20.661], [-6.785, 8.606, 20.664], [-3.309, 14.18, 20.621], [-8.117, 12.601, 20.654], [-8.644, 10.201, 20.647], [-9.178, 7.814, 20.629], [-1.026, 11.236, 22.627], [-1.557, 8.847, 22.627], [-2.088, 6.457, 22.627], [-2.619, 4.068, 22.627], [-2.885, 12.829, 22.627], [-3.416, 10.44, 22.627], [-3.947, 8.05, 22.627], [-4.478, 5.661, 22.627], [-4.743, 14.422, 22.627], [-5.274, 12.033, 22.627], [-5.805, 9.643, 22.627], [-6.336, 7.254, 22.627], [-7.133, 13.626, 22.627], [-7.664, 11.236, 22.627], [-8.195, 8.847, 22.627], [-2.973, 9.112, 24.628], [-3.504, 6.723, 24.628], [-0.053, 12.298, 24.628], [-0.584, 9.909, 24.628], [-4.832, 10.705, 24.628], [-5.363, 8.316, 24.628], [-5.894, 5.926, 24.628], [-2.442, 11.502, 24.628], [-6.69, 12.298, 24.628], [-7.221, 9.909, 24.628], [-7.752, 7.519, 24.628], [-4.301, 13.095, 24.628], [-1.115, 7.519, 24.628], [-9.611, 9.112, 24.628], [-6.159, 14.688, 24.628]]}, "notes_on_the_results": {"warnings": ["This interface has reacted: the film has pulled 1 O out of place, breaking each one's shortest bond to the ceramic. So these works are not those of an intact interface.", "The ceramic's top, from which the height is taken, is at its highest O, and 0.87 Å above the bare face's. Of the atoms in its outer 1 Å, 1 of 5 O has risen by 0.87 Å and 5 of 5 Ba have risen by 0.12 to 0.13 Å. The rest have kept their heights within 0.1 Å."]}, "run_times": ["search of a film's placings with PET-MAD (135 atoms): 135 s on 16 vCPUs (Intel Xeon).", "r²SCAN+rVV10 relaxation of a slab (135 atoms): 800 s on 60 vCPUs (AMD EPYC).", "r²SCAN+rVV10 relaxation of a slab, 4 runs (60 to 75 atoms): 95 to 1,470 s each on 16 vCPUs (AMD EPYC).", "r²SCAN+rVV10 levels of a slab (135 atoms): 533 s on 60 vCPUs (AMD EPYC)."]}